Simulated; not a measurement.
{"formula": "Sr3Rh4Si4", "space_group": "Immm", "property": "orbital make-up of the electronic states", "method": {"name": "r²SCAN, with Löwdin's projections of the states", "program": "our DFT code", "known_error": "In our tests on 61 crystals, our DFT code and VASP agreed within 0.05 eV on a centre and 1 point on a share nine times in ten, but another choice of orbitals often changes a share by 10 to 60% of itself, and typically moves a centre by 0.1 eV, or by 0.3 for an early metal's d and 0.7 for a metal's p."}, "notes": ["Our DFT code projects the states on free atoms' orbitals, made orthogonal by Löwdin's method, and our own script averages over energy, so counts and shares are approximate.", "A shell's centre is the mean energy of the middle 80% of its filled states, over all its element's atoms, and its marks are the means around their 10% and 90% points. Its count includes its share of the bonds, so a formally empty shell has one too.", "Energies are from the Fermi level, and states are counted down to −12 eV, or −17 for Si 3p. A shell may have gaps between its marks, so its centre is a mean and needn't be a level. Weight in a distant band can pull a mark far out, and the centre too.", "Densities of states are of both spins, and are converged to about 5%, except beside narrow peaks and in dips. Those at the Fermi level are averaged over about 0.1 eV, so beside a steep edge they take in its tail.", "The rest of the states lies in shells that aren't named, such as most elements' outer s, or in no orbital, as between the atoms. Most metals' empty p shells aren't projected on, so their neighbours' counts and shares take in part of that weight.", "The empty d shell of Sr is projected on for the shares, and not for the counts.", "The d shell of Sr is wide enough to take in part of the neighbours' states, so its weight at the Fermi level can be too high."], "caution": "The crystal's structure or ground state is in some doubt; see the notes after the results.", "values": {"filled_shells": {"Rh 4d": {"electrons_per_atom": 8.6, "centre_eV": -2.71, "lower_mark_eV": -4.6, "upper_mark_eV": -1.3}, "Si 3p": {"electrons_per_atom": 3.0, "centre_eV": -3.1, "lower_mark_eV": -5.2, "upper_mark_eV": -0.6}}, "states_at_the_fermi_level_per_eV_per_atom": 0.33, "mean_states_per_eV_per_atom_in_ranges_from_the_fermi_level": {"−1.5 to 0 eV": 0.52, "−0.3 to 0 eV": 0.33, "0 to 0.3 eV": 0.35, "0 to 1.5 eV": 0.49}, "shares_at_the_fermi_level_percent": {"Si 3p": 36, "Rh 4d": 32, "Sr 4d": 18, "the rest": 13}, "states_at_the_fermi_level_per_eV_per_atom_of_its_element": {"Sr 4d": 0.22, "Rh 4d": 0.29, "Si 3p": 0.33}}, "structure": {"cell": {"a": 4.021, "b": 4.433, "c": 24.55}, "sites": [["Sr", "2a", 0, 0, 0], ["Sr", "4j", 0.5, 0, 0.1443], ["Rh", "4i", 0, 0, 0.2487], ["Rh", "4j", 0.5, 0, 0.3991], ["Si", "4i", 0, 0, 0.4512], ["Si", "4j", 0.5, 0, 0.2987]], "relaxed_in": "r²SCAN", "starting_structure": "a calculated one from the Alexandria database"}, "ground_state": {"method": "r²SCAN", "program": "our DFT code", "energy_above_hull_meV_per_atom": 85, "magnetic_order": "none"}, "notes_on_the_results": {"notes": ["Within 1.5 eV of the Fermi level the density of states, per eV and atom and averaged over about 0.1 eV, is highest (0.81) at the lower end of that range. Within 1.5 eV of the Fermi level it is lowest (0.32) at −0.05 eV.", "The remaining notes are on the crystal's structure and ground state.", "Another structure of this formula, one from Alexandria in space group I-43m, lies 42 meV per atom below the crystal."]}, "run_times": {"this_property": ["Our DFT code, r²SCAN single point with density of states, 2 runs (11 atoms, 9×9×9 k-mesh, 17×17×17 k-mesh for the density of states): 33 to 37 s each on 16 vCPUs (AMD EPYC).", "Of these, the runs added for the analysis of the shells (methods run: r²SCAN) used 8.8 vCPU-minutes.", "Of these, the runs added for the analysis of the Fermi level (methods run: r²SCAN) used 9.9 vCPU-minutes.", "A calculation may also rest on runs that weren't added for it."]}}